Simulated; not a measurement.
{"step": "Rh(MeCp)(chd)* + H* → Rh(chd)* + MeCpH*", "abbreviations": {"MeCpH": "1-methylcyclopentadiene, C6H8", "MeCp": "methylcyclopentadienyl, C6H7", "chd": "1,3-cyclohexadiene, C6H8"}, "face": "Rh(211)", "about": "Part of a network of reactions for the thermal atomic layer deposition of Rh on itself. The slab was cut from the crystal at rev-vdW-DF2's lattice (a = 3.811 Å), and is 8.4 Å thick, with its lowest 50% of atoms held. It has (111) terraces three atoms wide, between (100) steps. In rev-vdW-DF2's tests of this slab with Cl, CO and an adatom, a finer k-mesh than the energies' moved an energy of adsorption by up to 0.02 eV (1.3%), a wider cell (where the site was the same) by 0.006 eV (0.4%), and more held layers by 0.03 eV (1.7%), where the percentages are of those energies' mean size. The clean slab has no moment in rev-vdW-DF2, but r²SCAN+rVV10 has a magnetic state that is 2 meV an atom lower, which isn't used.", "method": "Plane-wave PAW DFT in our DFT code. rev-vdW-DF2 made the structures and vibrations, from starts that learned potentials proposed, and r²SCAN+rVV10, optB88-vdW and RPBE are single points on those structures. optB88-vdW is close kin to rev-vdW-DF2, so their agreement shows little, and RPBE has no dispersion, so it binds large fragments too weakly. A star marks what is adsorbed. Each fragment is alone in its cell on a clean face, where a film that grows is crowded and rough. Energies are electronic, with no zero-point energy unless they say so. The slab is Rh120, with its lowest 60 atoms held, in a cell of 1.78 nm² by 27.5 Å, with a dipole correction. Its k-mesh is 2×2 shifted for structures and 2×2 shifted for energies, which are extrapolated from a Gaussian smearing of 0.2 eV. Each energy had a search for lower electronic states. rev-vdW-DF2's also tested for a magnet, and the other methods have spin only where it found one. Wavenumbers are with the slab held still, so by the reduced mass the stretch of a bond to one of its atoms is too low, by up to about half where that atom is much the lighter. Reactants and products are each at their lowest found, and apart, from runs that aren't among those timed here. For a metal complex that any cycle doses, a whole silane, H2, O2, O3 and N2O, that is only among the forms in which it lands from the gas. Atoms count as bonded within 1.22 times the sum of their covalent radii plus 0.1 Å, and hollows of different stacking aren't told apart.", "search": "The learned potential PET-MAD began 64 scans, and refined the lowest, which it also tried at 24 other places. Another learned potential climbed from 32 copies of the lowest tops. DFT tried 3 of the lowest paths, and a lower one may exist. Moves between sites and conformers are taken to be faster than the step. One calculator jumped between all these structures, which is the likely cause of any warning on its trajectory's energy.", "known_errors": ["Against 15 barriers of small molecules on Ru, Rh, Ir and NiAl, derived from measurements (three are those of functionals that match molecular beams, one of them RPBE), the mean absolute error was 0.41 eV (46% of the mean size) in rev-vdW-DF2, 0.50 (55%) in r²SCAN+rVV10, 0.35 (39%) in optB88-vdW and 0.16 (18%) in RPBE. On average rev-vdW-DF2 put the 7 from the gas 0.56 eV (77%) too low, the 5 splittings on the surface 0.29 eV (31%) too low and the 3 recombinations 0.28 eV (22%) too high. In rev-vdW-DF2, 29 differences between them of over 0.2 eV (0.87 on average) were 58% off, and 86% had the right sign. So rev-vdW-DF2 missed our pass mark (0.2 eV and 25%, with differences under 50% off and 85% right in sign). RPBE met it. Trends between faces are barely tested. No measured case had a halogen, a precursor or a large ligand, or was on Mo or a silicide.", "In all 26 whole reactions that were checked against tabulated enthalpies (of metal halides, carbonyls and RuO₄), all four methods put the way from the gaseous precursor to the film too far uphill, by a mean 1.6 to 1.9 eV a molecule (47% to 57% of the mean size). Their spread doesn't show this error, and how it's shared among the steps is unknown.", "A random 162 steps were searched again on PET-MAD alone, about three times as hard and from another seed. In rev-vdW-DF2 its top was over 0.1 eV lower (about 14% of a typical barrier) in 24, and that much higher in 11. Only 10 of the lower ones were converged saddles that lead to the products, and those were at most 0.5 eV lower.", "As a test of the program alone, VASP made r²SCAN+rVV10 single points on the same structures for 1099 steps of smaller fragments without spin. Its barriers differed from our DFT code's by a mean 0.004 eV (0.6% of their mean size), and by at most 0.03."], "outcome": "The top is a saddle that was converged on DFT's forces, with a negative curvature along its mode. DFT relaxations from its two sides gave the structures before and after it. Those could stop at 0.05 eV/Å, so either may be a shelf and no true minimum. It's the highest point of a path of several stages, not all of which DFT followed.", "top_above_the_reactants_eV": {"rev-vdW-DF2": 1.21, "r²SCAN+rVV10": 1.38, "optB88-vdW": 1.24, "RPBE": 0.94, "range": "0.44 eV, 37% of their mean size (0.17 eV without RPBE)"}, "reaction_energy_eV": {"rev-vdW-DF2": -1.56, "r²SCAN+rVV10": -1.48, "optB88-vdW": -1.67, "RPBE": -2.24, "range": "0.76 eV, 44% of their mean size (0.19 eV without RPBE)", "signs": "agree"}, "rates": {"about": "By transition-state theory, at kT/h over the highest in free energy of the top and the two sides, with no tunnelling, diffusion or count of equivalent paths. Where two fragments meet, a constant is per site, and is to be multiplied by both coverages. The adsorbate's atoms vibrate harmonically on a rigid slab, with imaginary modes and those under 50 cm⁻¹ raised to that, which understates the entropy of what is loosely bound.", "°C": [200, 300, 400], "forward": {"rev-vdW-DF2_zero_point_change_to_the_top_eV": 0.0, "rev-vdW-DF2_prefactor_over_the_top_at_300_°C_per_s": "1.4e+13", "log10_rate_constant_per_s": {"rev-vdW-DF2": [0.2, 2.5, 4.1], "r²SCAN+rVV10": [-1.6, 1.0, 2.8], "optB88-vdW": [-0.1, 2.2, 3.9], "RPBE": [3.1, 4.9, 6.1], "range": [4.7, 3.9, 3.3], "range_without_RPBE": [1.8, 1.5, 1.3]}}, "backward": {"rev-vdW-DF2_zero_point_change_to_the_top_eV": -0.15, "rev-vdW-DF2_prefactor_over_the_top_at_300_°C_per_s": "6.7e+12", "log10_rate_constant_per_s": {"rev-vdW-DF2": [-15.1, -10.2, -6.7], "r²SCAN+rVV10": [-16.1, -11.0, -7.4], "optB88-vdW": [-16.6, -11.4, -7.8], "RPBE": [-19.5, -13.8, -9.8], "range": [4.4, 3.6, 3.1], "range_without_RPBE": [1.5, 1.2, 1.1]}}}, "in_rev-vdW-DF2": {"apart": {"Rh(MeCp)(chd)*": "Rh to 5 Rh; C to 1 Rh (×5)", "H*": "H to 2 Rh", "Rh(chd)*": "Rh to 5 Rh; C to 1 Rh (×2)", "MeCpH*": "C to 1 Rh (×4)"}, "along_the_path": {"before": {"eV_against_the_top_on_the_structures_mesh": -0.48, "parting_Rh1–C9_Å": 2.15, "forming_C13–H29_Å": 2.19, "bonded": "Rh to 5 Rh; C to 1 Rh (×4); H to 3 Rh"}, "top": {"eV_against_the_top_on_the_structures_mesh": 0.0, "parting_Rh1–C9_Å": 2.17, "forming_C13–H29_Å": 1.44, "bonded": "Rh to 5 Rh; C to 1 Rh (×4); H to 1 Rh"}, "after": {"eV_against_the_top_on_the_structures_mesh": -0.43, "parting_Rh1–C9_Å": 2.18, "forming_C13–H29_Å": 1.12, "bonded": "Rh to 5 Rh; C to 1 Rh (×2); C to 2 Rh"}}, "at_the_top": {"bonds_to_the_slab_Å": {"Rh1–Rh(s)": [2.7, 2.75, 2.75, 2.76, 2.77], "C6–Rh(s)": [2.05], "C7–Rh(s)": [2.18], "C11–Rh(s)": [2.13], "C13–Rh(s)": [2.47], "H29–Rh(s)": [1.72]}, "own_bonds_Å": {"C2–C6": 1.52, "C6–C7": 1.49, "Rh1–C9": 2.17, "C7–C9": 1.49, "C9–C11": 1.5, "C6–C13": 1.5, "C11–C13": 1.5, "Rh1–C15": 2.18, "Rh1–C17": 2.18, "C15–C17": 1.43, "Rh1–C19": 2.3, "C17–C19": 1.42, "C19–C21": 1.51, "C21–C24": 1.54, "Rh1–C27": 2.32, "C15–C27": 1.41, "C24–C27": 1.51}, "bader_charge_e": -0.02, "bader_charges_e": {"Rh1": 0.26, "C2": 0.02, "C6": -0.07, "C7": -0.1, "C9": -0.08, "C11": -0.08, "C13": -0.1, "C15": -0.09, "C17": -0.1, "C19": -0.07, "C21": 0.05, "C24": 0.05, "C27": -0.07}, "work_function_eV": {"clean": 5.14, "with_it": 4.12}, "d_band_centre_of_the_bonded_atoms_when_clean_eV": -1.77, "largest_move_of_a_slab_atom_Å": 0.16, "wavenumbers_cm-1": "844i 60 70 76 109 111 127 141 151 180 199 209 223 229 237 267 289 301 388 399 415 524 525 530 545 559 586 697 724 752 770 773 795 806 830 843 852 881 892 895 905 954 959 971 981 983 991 999 1033 1053 1077 1097 1114 1152 1179 1188 1198 1211 1245 1248 1289 1293 1313 1341 1380 1409 1410 1419 1420 1449 1455 1547 2872 2873 2905 2910 2921 2924 2936 2941 2945 2960 2970 3002 3004 3054 3068", "structure_Å": "Rh1 0.00 0.00 0.99; C2 -2.66 4.46 2.72; H3 -2.07 4.42 3.66; H4 -3.64 4.01 2.91; H5 -2.80 5.52 2.46; C6 -1.91 3.72 1.63; C7 -1.68 2.26 1.78; H8 -2.27 1.77 2.57; C9 -0.21 2.01 1.77; H10 0.18 1.78 2.76; C11 0.47 3.24 1.24; H12 1.36 3.53 1.84; C13 -0.59 4.29 1.19; H14 -0.32 5.23 1.71; C15 1.10 -1.60 1.98; H16 1.62 -2.35 1.37; C17 -0.30 -1.74 2.27; H18 -0.87 -2.62 1.91; C19 -0.89 -0.67 3.00; H20 -1.98 -0.66 3.07; C21 -0.13 -0.04 4.14; H22 -0.28 -0.68 5.03; H23 -0.59 0.93 4.40; C24 1.37 0.12 3.82; H25 1.98 -0.41 4.58; H26 1.68 1.18 3.89; C27 1.73 -0.44 2.47; H28 2.75 -0.24 2.12; H29 -0.69 5.18 0.06; Rh(s) -0.27 1.41 -1.36; Rh(s) 0.27 -1.22 -1.41; Rh(s) 2.13 0.57 -0.66; Rh(s) -2.42 1.04 0.13; Rh(s) -1.97 -1.65 0.00; Rh(s) -3.13 3.63 -0.01; Rh(s) 1.56 3.19 -0.59; Rh(s) -0.84 4.09 -1.26"}}, "notes": ["Whatever has over nine atoms other than H is in a wider cell than the rest. Each energy is taken against its own cell's clean slab."], "doubts": ["Some of these results are doubtful; see the notes after them."], "notes_on_the_results": {"doubts": ["Rh(MeCp)(chd)* has a ring that lies on the slab, and holds its Rh by only one carbon, so it's well on the way to splitting."]}, "run_times": ["a search for a fragment's poses with the learned potential PET-MAD (148 atoms): 2,821 s on 16 vCPUs (AMD EPYC).", "a search for a step's saddles with the learned potential PET-MAD (149 atoms): 11,529 s on 16 vCPUs (Intel Xeon).", "rev-vdW-DF2 search for a saddle and its ends in our DFT code, with the learned potential PET-MAD choosing the steps, 2 runs (149 atoms): 2,020 to 30,951 s each on 16 vCPUs (AMD EPYC, Intel Xeon).", "rev-vdW-DF2 relaxation of a slab in our DFT code (120 atoms): 124 s on 16 vCPUs (AMD EPYC).", "rev-vdW-DF2 single point on a slab in our DFT code, with a search for lower electronic states, 3 runs (120 to 149 atoms): 92 to 717 s each on 16 vCPUs (AMD EPYC).", "r²SCAN+rVV10 single point on a slab in our DFT code, with a search for lower electronic states, 2 runs (120 to 149 atoms): 231 to 961 s each on 16 vCPUs (AMD EPYC, Intel Xeon).", "optB88-vdW single point on a slab in our DFT code, with a search for lower electronic states, 2 runs (120 to 149 atoms): 150 to 1,053 s each on 16 vCPUs (AMD EPYC, Intel Xeon).", "RPBE single point on a slab in our DFT code, with a search for lower electronic states, 2 runs (120 to 149 atoms): 76 to 157 s each on 16 vCPUs (AMD EPYC, Intel Xeon).", "searches for saddles and their ends with a learned potential, and not DFT (149 atoms): 37 s on one shared H100.", "rev-vdW-DF2 force constants of an adsorbate by finite differences in our DFT code, 5 runs (149 atoms): 2,067 to 6,499 s each on 16 vCPUs (AMD EPYC, Intel Xeon)."]}